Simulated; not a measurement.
{"formula": "CaPd2Ga", "space_group": "R-3m", "property": "optical response and colour of a metal", "method": {"name": "r²SCAN", "program": "dft", "known_error": "In our tests on 21 metals, its reflectance near 633 nm missed the measured one by 4 percentage points in the median, but by 19 to 28 in copper, TiN and AuAl₂, and in an earlier test by 38 in VN."}, "notes": ["The spectrum is that of independent particles, without local fields or spin–orbit coupling. The free electrons' damping isn't calculated, but taken as 0.1 eV. The transitions between bands are smeared by 0.1 eV, and their lifetimes, which would smooth peaks and dips, are left out.", "The lowest plasmon is taken as the first energy at which ε₁ rises through zero with an ε₂ under 2, or under 5 if that zero is sharp. The strongest peak of energy loss can lie far higher. Over 8 eV ε₁ often grazes zero, so the plasmon can be many eV wide, and another zero could have counted. Its energy hasn't been tested against measurement."], "values": {"unscreened_plasma_energy_of_free_electrons_eV": 6.81, "least_unscreened_plasma_energy_over_polarisations_eV": 4.83, "polarisation_of_plasmon_and_onset": "across c", "lowest_plasmon_eV": 10.97, "interband_onset_eV": null, "reflectance_percent": {"450 nm": 52, "550 nm": 48, "633 nm": 50, "650 nm": 54}, "permittivity_at_633_nm": {"ε1": -2.8, "ε2": 4.7}, "dip_in_reflectance": {"wavelength_nm": 580, "reflectance_percent": 46}, "interband_ε2": {"0.5 eV": 16, "0.75 eV": 5.6, "1 eV": 3.3, "1.25 eV": 2.6, "1.5 eV": 2.4, "2 eV": 4.6, "3 eV": 5.5, "5 eV": 4.5}, "plasmonic_quality_−ε1/ε2_at_633_nm": 0.61, "colour_CIELAB": {"L*": 75, "a*": -2, "b*": -3, "C*": 3}, "sunlight_absorbed_by_an_opaque_piece_percent": 32, "daylight_through_a_10_nm_film_percent": 42, "width_of_hyperbolic_range_eV": 0.18, "absorption_of_a_small_sphere_in_water_um2_per_um3": {"400 to 700 nm": 30, "700 to 1350 nm": 8.6}, "mean_interband_ε2_from_800_to_2500_nm": 4.7}, "structure": {"cell": {"a": 4.365, "c": 14.443}, "sites": [["Ca", "3a", 0, 0, 0], ["Pd", "6c", 0, 0, 0.2044], ["Ga", "3b", 0, 0, 0.5]], "relaxed_in": "r²SCAN", "starting_structure": "a calculated one from the Alexandria database"}, "ground_state": {"method": "r²SCAN", "program": "dft", "energy_above_hull_meV_per_atom": 82, "magnetic_order": "none"}, "notes_on_the_results": {"notes": ["A reflectance is a flat surface's at normal incidence, and the colour is that of its mirror reflection in daylight. They and ε are means over polarisations. The film is free-standing, and the sunlight is AM1.5G. The sphere is far smaller than the wavelength, and a value for a range is a mean over photon energy. The dip is the lowest clear local minimum from 390 to 750 nm, and its place is only rough.", "The crystal is so anisotropic that the film is calculated from the whole tensor of ε, and not from its mean. The film's value is the daylight that passes through flat grains which are much wider than the wavelength, averaged over all their orientations, for unpolarised light that falls face on. A single crystal 10 nm thick would pass 38 to 47%, depending on its orientation. A film whose grains are far smaller than its thickness would pass 43%, by Bruggeman's effective medium. We haven't tested either model of the grains against a measured film, and grains of a size between them can give a value outside both.", "The free electrons' plasma energy is 6.81 eV (7.6 across c and 4.8 along c). The plasmon is given for light polarised across c, where the crystal conducts best. That polarisation's ε₁ first rises through zero at 7.31 eV, but with an ε₂ of 2.0 that is too damped to count as a plasmon. With such a loss a zero counts only if its width is under a fifth of its energy, and this one's width is 2.01 eV. The lowest zero that is sharp, or has little loss, is the plasmon at 10.97 eV. By axis, the lowest plasmons are: none under 8 eV (a zero at 7.31 eV is too damped) across c and 1.64 eV along c.", "Up to 8 eV, the mean ε₂ of the transitions between bands has a local peak of 8.9 at 2.4 eV. For light polarised across c, the ε₂ of the transitions between bands is already over 1 at 0.3 eV, the lowest energy that is looked at, so no onset is given. A clear window, in which it stays under 1 just above the plasmon, is looked for only where the plasmon lies under 5 eV.", "At 633 nm, by axis, ε is −6.6 + 5.5i across c and 4.7 + 3.1i along c. Depending on the polarisation, it reflects 66% across c and 19% along c, a contrast of 47 points.", "Between 0.5 and 5 eV, a small sphere of it in water absorbs with its most prominent peak at 1.45 eV, where its cross-section for each volume is 21 μm² per μm³ and ε is −3.3 + 2.5i for the polarisation that absorbs most. By 5 eV that cross-section has risen further, to 86. The sphere's plasmon needs ε₁ near −3.5 and a small ε₂.", "From 1.81 eV to 1.99 eV the crystal is hyperbolic: ε₁ is negative for one polarisation and positive for another, and in both larger in size than ε₂. The loss matters least at 1.93 eV, where ε is −7.2 + 5.0i across c and 4.3 + 2.9i along c. Its lower end is set by the positive ε₁, and just beyond it ε is 2.4 + 2.5i along c. Its upper end is set by the negative ε₁, and just beyond it ε is −6.0 + 6.2i across c.", "The remaining notes are on the crystal's structure and ground state.", "Another structure of this formula, one from Alexandria in space group P6_3/mmc, lies 29 meV per atom below the crystal."]}, "run_times": {"this_property": ["r²SCAN single point with independent-particle optics (4 atoms, 700 k-points, 175-point k-mesh for the optics, 70 bands, k·p interpolation between the k-points): 40 s on 4 vCPUs (Intel Xeon)."]}}